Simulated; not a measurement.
{"formula": "CaCo2Si2", "space_group": "I4/mmm", "property": "surface energy and work function", "of": {"face": "(0 0 1)", "terminations": ["Si, with 2 Co at 1.15 Å beneath it as cut", "Ca, with Si at 1.32 Å beneath it as cut"]}, "method": {"name": "r²SCAN on a slab", "program": "dft", "known_error": "In our r²SCAN tests, work functions were 0.2 eV too low on average and up to 0.7 (37 faces of 16 crystals), and five elements' mean surface energies within 21% of measurement; compounds' are untested."}, "notes": ["The slab has no spin, so any moment that Co would take up at the face is left out.", "The surface stress is rough: in our test on one face of a metal, it went from 0.8 to 1.9 N/m with the mesh and the thickness.", "The cut breaks 26.8 Ca–Co (3.14 Å), 26.8 Ca–Si (3.04 Å) and 6.7 Si–Si (2.65 Å) bonds per nm², for the two new faces together.", "The slab's two sides differ, so its energy and stress are their means, and any pair of numbers is in the order of the terminations.", "The slab is bare and stoichiometric. A learned potential (PET-OMat) chose its cut and starting positions, from which r²SCAN relaxed it, with its middle held. A reconstruction may have been missed, and no other thickness was tried."], "values": {"mean_surface_energy_J_per_m2": 1.42, "work_function_eV": [4.79, 2.78], "mean_tensile_surface_stress_averaged_over_directions_N_per_m": 0.6, "outer_atoms_move_out_from_slab_middle_A": [{"Si": -0.15}, {"Ca": -0.09}]}, "structure": {"cell": {"a": 3.865, "c": 9.891}, "sites": [["Ca", "2a", 0, 0, 0], ["Co", "4d", 0, 0.5, 0.25], ["Si", "4e", 0, 0, 0.3663]], "relaxed_in": "r²SCAN", "starting_structure": "a calculated one from the Materials Project", "slab": {"atoms": 15, "thickness_A": 14.8, "surface_cell": {"a": 3.86, "b": 3.86, "gamma": 90.0}}}, "ground_state": {"method": "r²SCAN", "program": "dft", "energy_above_hull_meV_per_atom": 0, "magnetic_order": "none"}, "notes_on_the_results": {"notes": ["Another cut of this face gives 1.44 J/m²."]}, "run_times": {"this_property": ["The learned potential PET-OMat, first guess at the structure, which DFT may not use (5 atoms): 8 s on 4 vCPUs (AMD EPYC).", "The learned potential PET-OMat, screening and relaxations of candidate slabs, 3 runs (at most 112 atoms): from 32 s (1 face) to 97 s (12 faces) on 16 vCPUs, summing to 2.8 min.", "r²SCAN relaxation in a fixed cell (15 atoms, 100 k-points, cell with vacuum, 4 steps): 44 s on 4 vCPUs (Intel Xeon 6975P-C).", "r²SCAN relaxation in a fixed cell, 4 runs (cell with vacuum): from 21 s (20 atoms, 100 k-points, 5 steps) to 64 s (40 atoms, 35 k-points, 5 steps) on 16 vCPUs, summing to 2.5 min.", "r²SCAN single point, 5 runs: from 10 s (5 atoms, 14×14×14 k-mesh) to 1.8 min (10 atoms, 1,400 k-points) on 4 vCPUs, summing to 4.0 min.", "r²SCAN single point, 5 runs: from 28 s (20 atoms, 196 k-points, cell with vacuum) to 73 s (40 atoms, 70 k-points, cell with vacuum) on 16 vCPUs (AMD EPYC), summing to 3.4 min.", "Together these used 2.7 vCPU-hours.", "These runs were for 5 cuts of its faces together."]}}